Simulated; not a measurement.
{"formula": "RbK2BiBr6", "space_group": "R3", "property": "band gap", "method": {"name": "HSE06, without phonons or spin–orbit coupling, but for the values that name the coupling", "program": "dft", "known_error": "In our tests on 56 compounds of Tl, Pb or Bi, HSE06 without spin–orbit coupling missed the measured gap by 0.5 eV on average, and was usually too wide."}, "notes": ["The change that spin–orbit coupling makes to the gap is from HSE06 made self-consistent with it.", "In our tests on 16 gaps under 4 eV, HSE06 with the coupling was 0.2 eV narrower than measured on average, and it can be 1 eV narrower in an ionic crystal.", "Coordinates of k are in the reciprocal axes of the conventional cell."], "structure": {"cell": {"a": 8.125, "c": 20.581}, "sites": [["Rb", "3a", 0, 0, 0], ["K", "3a", 0, 0, 0.2054], ["K", "3a", 0, 0, 0.7219], ["Bi", "3a", 0, 0, 0.5142], ["Br", "9b", 0.052, 0.3478, 0.1065], ["Br", "9b", 0.0616, 0.6725, 0.2676]], "relaxed_in": "r²SCAN+rVV10", "starting_structure": "a calculated one from the Alexandria database"}, "values": {"band_gap_eV": 4.56, "gap_type": "indirect, but nearly direct", "valence_top_at": "zone-boundary point k = (0, 0, 1.5)", "conduction_bottom_at": "zone-boundary point k = (0.5, 0, 0.5)", "least_direct_gap_eV": 4.58, "least_direct_gap_at": "zone-boundary point k = (0.5, 0, 0.5)", "band_gap_with_spin_orbit_eV": 3.41, "least_direct_gap_with_spin_orbit_eV": 3.44}, "ground_state": {"method": "r²SCAN+rVV10", "program": "dft", "energy_above_hull_meV_per_atom": 45, "band_gap_eV": 4.1, "band_gap_with_spin_orbit_eV": 2.97, "magnetic_order": "none"}, "run_times": {"this_property": ["HSE06 single point with band energies, 2 runs (10 atoms): 14 s (2×2×2 k-mesh, bands at 2 k-points) and 29 s (16 k-points, bands at 5 k-points) on 16 vCPUs (Intel Xeon).", "HSE06+SOC single point with band energies (10 atoms, 2×2×2 k-mesh, bands at 2 k-points): 2.8 min on 16 vCPUs (Intel Xeon).", "Together these used 57 vCPU-minutes."]}}